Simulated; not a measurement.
{"formula": "TaCr2Si6", "space_group": "C222", "property": "electric field gradients and quadrupole couplings", "method": {"name": "r²SCAN", "program": "dft", "known_error": "In our tests on 74 crystals, none a known magnet or with a U, 83 quadrupole couplings lay typically 10% from the measured ones, but small ones can be far off, and in four salts with nearly degenerate d orbitals Fe's Mössbauer splittings were mostly 1.6 to 3 times too large."}, "notes": ["The gradients are for atoms at rest. Vzz is the tensor's principal value of largest size. A coupling is the size of eQVzz/h, for the isotope's tabulated quadrupole moment Q (Stone, IAEA, INDC(NDS)-0833, 2021). A site's number counts its element's sites in the structure's order.", "Spin–orbit coupling is left out, which can move the gradients at and beside Ta. In our tests it moved some heavy elements' by next to nothing, and Bi's in Bi₂Se₃ by over half.", "The gradients are those of the magnetic state, whose order, uneven filling of the orbitals or slight distortion can give a site a gradient or an asymmetry that the structure's symmetry forbids. Where it makes a site's atoms differ, the largest is given. An NQR line leaves out the hyperfine field of that order, which would split it.", "The remaining notes are on the crystal's structure and ground state.", "r²SCAN puts the magnetic metals Cr, Fe and Co too low in energy beside many of their compounds, so one that has been made can seem unstable, most of all where that element is among its competing phases.", "r²SCAN can give a metal moments that are too large, or that the real one lacks, and can choose the wrong order."], "caution": "Some of these results are doubtful; see the notes after them.", "structure": {"cell": {"a": 4.575, "b": 7.818, "c": 6.391}, "sites": [["Ta", "2a", 0, 0, 0], ["Cr", "4k", 0.25, 0.25, 0.6617], ["Si", "4g", 0, 0.3348, 0], ["Si", "8l", 0.2396, 0.4163, 0.3401]], "relaxed_in": "r²SCAN", "starting_structure": "a guess, made by putting other elements into a known structure and scaling its cell"}, "values": {"sites": {"Ta": {"Vzz_1e21_V_per_m2": -10.3, "asymmetry": 0.67, "isotope": "181Ta", "quadrupole_coupling_size_MHz": 793, "highest_NQR_line_MHz": 162}, "Cr": {"Vzz_1e21_V_per_m2": -2.12, "asymmetry": 0.64, "Vzz_axis": "at 59° to its shortest bond (to Si)", "isotope": "53Cr", "quadrupole_coupling_size_MHz": 7.69, "highest_NQR_line_MHz": 4.1}, "Si1": {"Vzz_1e21_V_per_m2": 2.03, "asymmetry": 0.03}, "Si2": {"Vzz_1e21_V_per_m2": -2.76, "asymmetry": 0.15}}}, "ground_state": {"method": "r²SCAN", "program": "dft", "energy_above_hull_meV_per_atom": 89, "magnetic_order": "antiferromagnetic", "kind_of_order_is_decided_in_this_method": false}, "notes_on_the_results": {"notes": ["By Löwdin's projections, Cr's d orbitals hold 5.52 electrons, and dxy + dx²−y² − (dxz + dyz)/2 − dz² is −0.09, with z along the axis of Vzz. These counts move charge from anions to cations, so they compare only between sites with like neighbours, and to about 0.03 electron. A positive imbalance makes Vzz more positive, but uneven p orbitals, which aren't counted, often outweigh it.", "At Ta, Si1 and Si2, a coarser mesh of k-points may change the gradient by up to a quarter, or by 0.04 × 10²¹ V/m² where it is small.", "The remaining notes are on the crystal's structure and ground state.", "The magnetic order is undecided, since the lowest states are too close to rank with confidence."]}, "run_times": {"this_property": ["r²SCAN single point with electric field gradients, 2 runs (18 atoms, spin-polarised): 28 s (384 k-points) and 50 s (960 k-points) on 16 vCPUs (AMD EPYC).", "r²SCAN single point (18 atoms, 384 k-points, spin-polarised): 46 s on 16 vCPUs (AMD EPYC).", "Together these used 33 vCPU-minutes."]}}